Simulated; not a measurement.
{"formula": "YFe5P3", "space_group": "Pnma", "property": "magnetic moments under pressure", "method": {"name": "r²SCAN, from cells of slightly less and more volume with the shape and atoms relaxed, at 0 K", "program": "dft", "known_error": "In our tests of r²SCAN on three strongly magnetic metals, the net moment's fall with pressure was within 12% of the measured one in two of them, but three times too small in YFe₂, and in 29 crystals whose d ln m/d ln V was 1 or more, another meta-GGA found no magnetic order in half, and typically differed by a factor of two in the rest."}, "notes": ["The remaining notes are on the crystal's structure and ground state.", "r²SCAN puts the magnetic metals Cr, Fe and Co too low in energy beside many of their compounds, so one that has been made can seem unstable, most of all where that element is among its competing phases.", "r²SCAN can give a metal moments that are too large, or that the real one lacks, and can choose the wrong order."], "structure": {"cell": {"a": 12.294, "b": 3.625, "c": 10.748}, "sites": [["Y", "4c", 0.2078, 0.25, 0.0873], ["Fe", "4c", 0.1829, 0.25, 0.7896], ["Fe", "4c", 0.19, 0.25, 0.3804], ["Fe", "4c", 0.4353, 0.25, 0.9635], ["Fe", "4c", 0.4764, 0.25, 0.2202], ["Fe", "4c", 0.4964, 0.25, 0.5895], ["P", "4c", 0.1157, 0.25, 0.5879], ["P", "4c", 0.3785, 0.25, 0.7629], ["P", "4c", 0.3798, 0.25, 0.4118]], "relaxed_in": "r²SCAN", "starting_structure": "a calculated one from the Open Quantum Materials Database"}, "values": {"log_moment_slope_with_log_volume": 1.18, "hydrostatic_bulk_modulus_GPa": 125}, "ground_state": {"method": "r²SCAN", "program": "dft", "energy_above_hull_meV_per_atom": 22, "magnetic_order": "antiferromagnetic"}, "notes_on_the_results": {"notes": ["With 2% less and more volume (steps of 0.02 in ln V), and the shape and atoms relaxed, in the same magnetic order, the pressure changes by +2.59 and −2.41 GPa, which is a bulk modulus of 125 GPa. Each 1% of volume changes a by 0.44%, b by 0.17% and c by 0.39%.", "The integral of the spin density's size, which is 1.55 μB per atom, changes by −2.46% when squeezed and by +2.27% when stretched, so d ln m/d ln V is 1.18."]}, "run_times": {"this_property": ["r²SCAN relaxation in a fixed cell, 6 runs (36 atoms, 180 k-points, spin-polarised): from 76 s (2 steps) to 2.6 min (5 steps) on 16 vCPUs (AMD EPYC), summing to 13 min."]}}